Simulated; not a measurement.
{"formula": "CaPtAu2Ga4", "space_group": "R-3m", "property": "orbital make-up of the electronic states", "method": {"name": "r²SCAN, with Löwdin's projections of the states", "program": "our DFT code", "known_error": "In our tests on 61 crystals, our DFT code and VASP agreed within 0.05 eV on a centre and 1 point on a share nine times in ten, but another choice of orbitals often changes a share by 10 to 60% of itself, and typically moves a centre by 0.1 eV, or by 0.3 for an early metal's d and 0.7 for a metal's p."}, "notes": ["Our DFT code projects the states on free atoms' orbitals, made orthogonal by Löwdin's method, and our own script averages over energy, so counts and shares are approximate.", "A shell's centre is the mean energy of the middle 80% of its filled states, over all its element's atoms, and its marks are the means around their 10% and 90% points. Its count includes its share of the bonds, so a formally empty shell has one too.", "Energies are from the Fermi level, and states are counted down to −12 eV, or −17 for Ga 4s and Ga 4p. A shell may have gaps between its marks, so its centre is a mean and needn't be a level. Weight in a distant band can pull a mark far out, and the centre too.", "Densities of states are of both spins, and are converged to about 5%, except beside narrow peaks and in dips. Those at the Fermi level are averaged over about 0.1 eV, so beside a steep edge they take in its tail.", "The rest of the states lies in shells that aren't named, such as most elements' outer s, or in no orbital, as between the atoms. Most metals' empty p shells aren't projected on, so their neighbours' counts and shares take in part of that weight.", "The empty d shell of Ca is projected on for the shares, and not for the counts.", "The d shell of Ca is wide enough to take in part of the neighbours' states, so its weight at the Fermi level can be too high.", "These states are calculated without spin–orbit coupling, which would split Au 5d and Pt 5d."], "values": {"filled_shells": {"Pt 5d": {"electrons_per_atom": 8.9, "centre_eV": -4.09, "lower_mark_eV": -6.0, "upper_mark_eV": -2.4}, "Au 5d": {"electrons_per_atom": 9.7, "centre_eV": -4.95, "lower_mark_eV": -6.0, "upper_mark_eV": -3.9}, "Ga 4s": {"electrons_per_atom": 1.3, "centre_eV": -6.42, "lower_mark_eV": -9.5, "upper_mark_eV": -1.4}, "Ga 4p": {"electrons_per_atom": 2.2, "centre_eV": -3.72, "lower_mark_eV": -8.0, "upper_mark_eV": -0.5}}, "states_at_the_fermi_level_per_eV_per_atom": 0.36, "mean_states_per_eV_per_atom_in_ranges_from_the_fermi_level": {"−1.5 to 0 eV": 0.35, "−0.3 to 0 eV": 0.35, "0 to 0.3 eV": 0.35, "0 to 1.5 eV": 0.37}, "shares_at_the_fermi_level_percent": {"Ga 4p": 53, "Ga 4s": 12, "Ca 3d": 11, "Pt 5d": 7, "Au 5d": 7, "the rest": 10}, "states_at_the_fermi_level_per_eV_per_atom_of_its_element": {"Ca 3d": 0.31, "Pt 5d": 0.2, "Au 5d": 0.094, "Ga 4s": 0.086, "Ga 4p": 0.38}}, "structure": {"cell": {"a": 4.303, "c": 29.478}, "sites": [["Ca", "3a", 0, 0, 0], ["Pt", "3b", 0, 0, 0.5], ["Au", "6c", 0, 0, 0.2707], ["Ga", "6c", 0, 0, 0.139], ["Ga", "6c", 0, 0, 0.4132]], "relaxed_in": "r²SCAN", "starting_structure": "a calculated one from the Alexandria database"}, "ground_state": {"method": "r²SCAN", "program": "our DFT code", "energy_above_hull_meV_per_atom": 117, "magnetic_order": "none"}, "notes_on_the_results": {"notes": ["Within 1.5 eV of the Fermi level the density of states, per eV and atom and averaged over about 0.1 eV, is highest (0.51) at the upper end of that range. Within 1.5 eV of the Fermi level it is lowest (0.25) at −1.35 eV."]}, "run_times": {"this_property": ["Our DFT code, r²SCAN single point with density of states, 2 runs (8 atoms, 10×10×10 k-mesh, 18×18×18 k-mesh for the density of states): 20 to 63 s each on 16 vCPUs.", "Of these, the runs added for the analysis of the shells (methods run: r²SCAN) used 5.3 vCPU-minutes.", "Of these, the runs added for the analysis of the Fermi level (methods run: r²SCAN) used 17 vCPU-minutes.", "A calculation may also rest on runs that weren't added for it."]}}